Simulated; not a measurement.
{"formula": "Cs2FeCuH6", "space_group": "P-3m1", "property": "relaxed structure and formation energy", "method": {"name": "r²SCAN", "program": "dft", "known_error": "On compounds other than oxides and halides in our tests, it missed measured formation enthalpies by 0.06 eV per atom and volumes by 1.6% on average. Its competing phases and elements may have used any of our builds. Put on one zero, their energies agreed within 0.13 meV per atom in nine of ten, but about one magnetic run in fifty ended in another state."}, "notes": ["A learned potential took the relaxation's first steps, and DFT finished it. No distortion of lower symmetry was looked for, except any that an order of spins or orbitals brings, so the crystal may be unstable against one.", "The hull is built from a list of measured and predicted phases of these elements, in the same method. Most of those were relaxed by a learned potential and then loosely by DFT, which in a few left the potential's cell as it was.", "In our tests the cohesive energies of 22 transition metals missed by 0.4 eV per atom on average, and a compound carries its elements' errors in proportion.", "The formation energy leaves out zero-point energy, which matters with so much hydrogen.", "Our list of phases has no other structure of this formula, so none was compared.", "Its gap is called direct or indirect in the zone of the magnetic cell, which is twice as large as the crystal's primitive cell and folds its bands.", "r²SCAN can choose the wrong magnetic order, or give one to a crystal that really has none.", "r²SCAN puts the magnetic metals Cr, Fe and Co too low in energy beside many of their compounds, so this crystal's energy above the hull may be too high."], "caution": "Some of these results are doubtful; see the notes after them.", "structure": {"cell": {"a": 6.203, "c": 4.741}, "sites": [["Cs", "2d", "1/3", "2/3", 0.2741], ["Fe", "1a", 0, 0, 0], ["Cu", "1b", 0, 0, 0.5], ["H", "6i", 0.1182, 0.8818, 0.7859]], "relaxed_in": "r²SCAN", "before_relaxation": {"source": "a calculated one, made by putting other elements into a structure from the Materials Project or the Crystallography Open Database and relaxing it with the learned potential PET-OMat", "space_group": "P-3m1", "cell": {"a": 6.226, "c": 4.716}, "sites": [["Cs", "2d", "1/3", "2/3", 0.2775], ["Fe", "1a", 0, 0, 0], ["Cu", "1b", 0, 0, 0.5], ["H", "6i", 0.1184, 0.8816, 0.7869]]}}, "values": {"formation_energy_eV_per_atom": -0.155, "energy_above_hull_meV_per_atom": 15, "cohesive_energy_eV_per_atom": 2.55, "band_gap_eV": 0.93, "gap_is_direct": false, "least_direct_gap_eV": 1.05, "density_g_per_cm3": 4.11, "volume_Å3_per_atom": 15.8, "magnetic_order": "antiferromagnetic", "kind_of_order_is_decided_in_this_method": true, "net_moment_μB_per_formula_unit": 0.0, "dimensions_of_bonding": 3, "is_polar": false, "nearest_neighbours_Å": {"Fe–H": 1.63, "Cu–H": 1.86, "Cs–H": 3.16}, "neighbours": {"Cs": "12 H (6 at 3.16, 3 at 3.27 and 3 at 3.35 Å) [distorted CsH₁₂ anticuboctahedron]", "Fe": "6 H at 1.63 Å and 2 Cu at 2.37 Å (Cu–Fe–Cu 180°) [FeH₆ octahedron, angles 85 to 95°]", "Cu": "6 H at 1.86 Å and 2 Fe at 2.37 Å (Fe–Cu–Fe 180°)", "H": "1 Fe at 1.63 Å, 1 Cu at 1.86 Å and 4 Cs (2 at 3.16, 1 at 3.27 and 1 at 3.35 Å)"}, "shortest_distances_of_other_pairs_Å": {"Cs–Cu": 3.74, "Cs–Fe": 3.81}, "lowest_mixture_of_other_formulas": [{"formula": "Cs2FeH8", "space_group": "Cm", "share_of_atoms": 0.55, "formation_energy_eV_per_atom": -0.158, "structure_is_from": "our own calculations"}, {"formula": "CsCuH2", "space_group": "C2/c", "share_of_atoms": 0.4, "formation_energy_eV_per_atom": -0.206, "structure_is_from": "our own calculations"}, {"formula": "Fe", "share_of_atoms": 0.05}], "energy_above_that_mixture_meV_per_atom": 15}, "notes_on_the_results": {"notes": ["Through its 6 H, Fe shares faces with 2 Cu. Through its 6 H, Cu shares faces with 2 Fe. That count leaves out Cs.", "The formation energy is relative to bcc Cs, ferromagnetic bcc Fe, fcc Cu and H₂ molecules.", "In its magnetic order, a distortion strains the crystal by up to 0.4% and shifts atoms by up to 0.04 Å, which is averaged out in the structure that is given.", "Without a U, the gap in r²SCAN of a compound with moments on an open d shell can be several times too narrow."]}, "run_times": {"relaxation_and_ground_state": ["r²SCAN single point, 4 runs (10 atoms, spin-polarised): from 21 s (252 k-points, light settings) to 73 s (432 k-points, light settings) on 4 vCPUs, summing to 2.7 min.", "r²SCAN single point, 4 runs (spin-polarised): from 9 s (10 atoms, 576 k-points, light settings) to 13 s (20 atoms, 240 k-points, light settings) on 16 vCPUs, summing to 46 s.", "r²SCAN relaxation, 4 runs (spin-polarised): from 9 s (20 atoms, 60 k-points, 3 steps) to 22 s (20 atoms, 120 k-points, 6 steps) on 16 vCPUs, summing to 55 s.", "r²SCAN single point (10 atoms, 432 k-points, light settings): 17 s on 4 vCPUs (Intel Xeon).", "r²SCAN single point, 10 runs (spin-polarised): from 7 s (10 atoms, 480 k-points, light settings) to 55 s (40 atoms, 144 k-points, light settings) on 16 vCPUs, summing to 3.6 min.", "r²SCAN single point with band energies, 2 runs (20 atoms, 144 k-points, spin-polarised): 19 s (bands at 36 k-points) and 34 s (bands at 107 k-points) on 16 vCPUs.", "Together these used 1.8 vCPU-hours."]}}